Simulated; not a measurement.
{"material": "amorphous SiO₂/largely crystalline HfO₂ with an oxide layer of 50% Ge and 50% Lu", "family": "dipole layers between amorphous silica and largely crystalline hafnia", "design": {"dopant": "Ge", "codopant": "Lu", "share": 50}, "added_cations_1e14_per_cm2": {"Ge": 3.63, "Lu": 3.63}, "method": "Learned potentials made this structure. NEP89 quenched the two films, and PET-MAD relaxed them, and then, with every mass set to 25 u, melted the middle of the stack at 5000 K, held it at 3200 K for 4.5 ps, cooled it to 1400 K in 9 ps and then to 100 K, and relaxed it. r²SCAN at 500 eV (PAW, Γ point, dipole correction) then relaxed it for up to 12 steps, towards 0.12 eV/Å. Atoms tagged 0 stayed where the potentials put them, and those tagged 2 moved as one body. The undoped stacks' and crystalline oxides' values were calculated beforehand in the DFT code, with the same PAW files. A threshold shift is the vacuum step of a blank, which is the same stack with a layer of HfO₂, less this stack's.", "check_against_measurements": "This method missed its check: for six elements, differences between mean shifts were 0.32 V off, where 0.25 was allowed and predicting no change gives 0.44. That supports a large change's direction, and not its size. The other quantities are unchecked. No measured shift was compared for Ge. No measured shift was compared for Lu.", "limits": "There is no silicon channel, gate metal or fixed charge, and the layer was put at the interface by hand. The potentials have no explicit long-range electrostatics. PET-MAD's energies favour large dipoles more than r²SCAN's do, so it probably exaggerates differences between layers. The slab's free faces can set its gap. The melt's height is fixed by an assumed volume for each oxide, which the added thickness mostly repeats.", "note": "This is one small glass. Its step scatters from glass to glass by 0.6 to 1.2 V, depending on the layer, so only the mean of many is a prediction. A state's shares are as the DFT code divides it among the atoms, and another division would give other shares.", "zero_of_the_shifts": "The blank only adds HfO₂ to HfO₂, which should shift nothing, yet its vacuum step lies 0.26 ± 0.05 V from that of the stack with no layer, for an unknown cause. So the zero of these shifts is unsure by about that much, and those from the blank were mostly more negative than the measured ones. This layer's mean shift is negative from the blank and positive from the stack with no layer, so the calculation doesn't show which way it moves a threshold.", "threshold_shift_of_all_cells_V": {"mean": -0.124, "standard_error": 0.075, "cells": 124, "mean_from_the_stack_with_no_layer": 0.142}, "r2SCAN": {"vacuum_step_hafnia_less_silica_eV": -1.322, "slab_gap_eV": 4.05, "highest_filled_state_shares": {"Si": 0.0, "O": 0.96, "Hf": 0.04, "Lu": 0.0, "Ge": 0.0}, "lowest_empty_state_shares": {"Si": 0.0, "O": 0.45, "Hf": 0.53, "Lu": 0.01, "Ge": 0.01}, "threshold_shift_V": -0.186, "largest_force_left_eV_per_angstrom": 0.108, "dopants": {"Ge": {"effective_coordination_number": 4.15, "oxygen_bond_angstrom": 1.764, "share_of_its_oxygens_on_Si": 0.38, "share_of_its_oxygens_on_Hf": 0.62}, "Lu": {"effective_coordination_number": 4.94, "oxygen_bond_angstrom": 2.198, "share_of_its_oxygens_on_Si": 0.79, "share_of_its_oxygens_on_Hf": 0.37}}, "Si_O_Si_bridges": 37, "oxygens_on_one_Si": 22, "O_O_bonds": 0}, "structure_from_the_learned_potentials": {"cell_angstrom": [10.5, 10.5, 29.0], "elements": "Si O O O O O O Si O Si O O Si O Si Si O O O O O O O Si O Si Si Si O Si O O Si O Si O O O Si Si O O O O O O Si Si O O O O O O Si Si O O O O O Si Si O O O O Si O Si O Si O Hf Hf O Hf Hf Hf O O Hf Hf O O Hf Hf O Hf O O O O O O O Hf O Hf Hf O O O Hf O O O O O O Hf O O Hf O O O Hf O O O Hf O O O Hf O Hf O O O O O O O Hf Hf O Hf Hf O O O O O Lu O O O Ge O Ge Lu Ge Ge O O Lu O O O O Lu O O O", "tags": "0001010101010001011001101010100111000001011010011110001100101100101111101222212122212212112121222111122122112211111112222221122111212121122121111111111111111111111111", "positions_angstrom": [[4.192, 7.309, 6.152], [10.113, 2.678, 6.828], [5.676, 0.878, 5.03], [4.9, 3.699, 11.096], [7.445, 2.252, 6.536], [4.784, 9.314, 12.469], [2.158, 2.069, 6.307], [4.409, 9.606, 10.935], [2.629, 6.923, 5.925], [1.452, 4.909, 9.259], [1.363, 6.406, 8.253], [4.398, 6.018, 12.292], [7.486, 5.762, 8.487], [6.693, 7.176, 8.374], [5.198, 10.013, 5.85], [8.609, 0.288, 9.667], [8.448, 8.192, 6.286], [7.679, 5.119, 9.93], [6.594, 7.2, 13.571], [10.499, 6.681, 5.885], [5.989, 3.708, 5.163], [2.808, 9.733, 10.599], [0.702, 5.766, 12.848], [3.377, 1.341, 7.103], [6.771, 6.435, 16.474], [1.363, 6.176, 6.625], [1.34, 1.877, 12.661], [5.959, 2.256, 5.913], [4.594, 0.76, 10.596], [1.162, 3.162, 6.989], [6.44, 9.789, 6.871], [9.261, 7.04, 13.749], [10.384, 7.07, 12.473], [9.959, 0.019, 10.472], [8.837, 1.728, 7.133], [5.156, 6.067, 5.793], [8.263, 9.516, 8.689], [6.666, 4.734, 7.533], [5.213, 7.354, 8.991], [2.49, 3.022, 15.274], [4.788, 8.552, 5.246], [10.326, 2.512, 12.436], [4.888, 5.992, 9.745], [4.737, 2.256, 7.013], [7.548, 0.741, 10.854], [1.644, 3.34, 8.544], [6.424, 5.077, 5.939], [9.09, 3.251, 13.289], [0.866, 0.454, 13.244], [5.723, 9.98, 14.969], [2.627, 5.061, 10.371], [8.926, 6.031, 7.803], [8.643, 1.626, 8.741], [3.774, 10.405, 6.519], [4.649, 10.285, 13.773], [7.97, 8.026, 13.827], [4.245, 7.67, 7.75], [7.83, 5.786, 5.438], [5.21, 8.608, 10.006], [1.404, 4.589, 6.302], [1.376, 2.259, 16.166], [5.258, 6.238, 13.635], [8.938, 6.659, 6.293], [8.978, 0.225, 6.521], [2.279, 2.695, 13.686], [2.813, 1.052, 8.6], [4.01, 2.541, 15.789], [2.917, 0.831, 10.183], [2.094, 1.771, 11.203], [4.186, 5.107, 10.907], [2.208, 4.646, 15.457], [8.029, 9.513, 7.079], [8.013, 9.382, 20.261], [9.494, 1.476, 23.543], [4.246, 9.309, 22.442], [0.747, 7.87, 23.966], [5.995, 1.474, 23.543], [1.454, 9.187, 14.273], [9.494, 6.725, 23.542], [4.188, 6.466, 19.698], [2.496, 8.192, 22.149], [7.744, 9.312, 22.445], [2.496, 6.722, 23.539], [4.203, 4.032, 20.321], [0.742, 5.429, 23.908], [0.745, 4.058, 22.44], [0.569, 2.68, 17.926], [7.74, 5.432, 23.915], [2.361, 0.242, 19.954], [3.521, 1.086, 18.589], [7.746, 2.624, 23.969], [9.203, 6.969, 19.194], [5.995, 2.944, 22.154], [3.964, 9.418, 20.244], [7.746, 7.873, 23.97], [4.244, 7.87, 23.968], [7.744, 4.062, 22.443], [2.496, 3.56, 18.315], [9.468, 5.195, 19.795], [4.907, 8.185, 19.065], [9.894, 6.814, 16.477], [2.495, 2.942, 22.148], [4.243, 2.621, 23.968], [5.911, 8.21, 16.056], [7.74, 0.182, 23.918], [9.483, 0.223, 21.958], [0.755, 9.575, 20.217], [6.605, 7.061, 19.552], [0.748, 2.62, 23.967], [2.491, 0.218, 21.957], [2.572, 5.12, 19.645], [0.014, 9.592, 15.555], [2.062, 6.234, 18.083], [4.377, 2.675, 17.843], [6.545, 8.835, 17.897], [0.631, 8.477, 12.598], [0.798, 1.533, 19.554], [0.746, 9.308, 22.441], [9.494, 8.196, 22.154], [5.99, 0.221, 21.958], [0.742, 0.179, 23.91], [4.245, 4.059, 22.44], [2.492, 5.468, 21.956], [7.147, 3.534, 16.117], [6.143, 1.49, 17.272], [5.995, 6.722, 23.542], [5.989, 5.471, 21.956], [5.861, 5.175, 19.905], [9.117, 9.225, 17.977], [0.766, 4.442, 20.271], [4.246, 0.179, 23.913], [9.474, 6.911, 11.135], [5.996, 8.195, 22.154], [8.05, 1.617, 19.812], [9.483, 5.472, 21.957], [7.74, 2.509, 18.116], [9.485, 0.274, 19.607], [9.495, 2.946, 22.154], [2.495, 1.473, 23.54], [3.034, 6.355, 16.383], [4.245, 5.428, 23.912], [7.738, 4.436, 20.333], [9.481, 1.375, 17.724], [4.183, 7.998, 17.215], [5.704, 4.794, 14.267], [6.113, 2.104, 11.633], [3.194, 10.109, 14.39], [4.552, 4.921, 16.904], [0.026, 4.633, 9.974], [9.156, 5.214, 10.844], [8.497, 4.301, 12.184], [9.532, 8.465, 16.425], [6.233, 1.806, 15.16], [7.95, 8.18, 18.992], [6.104, 4.915, 16.026], [7.957, 8.548, 15.423], [8.09, 9.26, 12.886], [0.218, 5.606, 14.929], [9.612, 3.86, 14.641], [1.804, 7.394, 15.172], [9.47, 3.944, 18.166], [5.105, 1.295, 13.336], [9.295, 0.319, 12.372], [6.059, 3.675, 18.583], [7.889, 2.094, 13.418], [4.51, 7.032, 14.864]]}, "structure_after_r2SCAN": {"cell_angstrom": [10.5, 10.5, 29.0], "elements": "Si O O O O O O Si O Si O O Si O Si Si O O O O O O O Si O Si Si Si O Si O O Si O Si O O O Si Si O O O O O O Si Si O O O O O O Si Si O O O O O Si Si O O O O Si O Si O Si O Hf Hf O Hf Hf Hf O O Hf Hf O O Hf Hf O Hf O O O O O O O Hf O Hf Hf O O O Hf O O O O O O Hf O O Hf O O O Hf O O O Hf O O O Hf O Hf O O O O O O O Hf Hf O Hf Hf O O O O O Lu O O O Ge O Ge Lu Ge Ge O O Lu O O O O Lu O O O", "tags": "0001010101010001011001101010100111000001011010011110001100101100101111101222212122212212112121222111122122112211111112222221122111212121122121111111111111111111111111", "positions_angstrom": [[4.192, 7.309, 6.152], [10.113, 2.678, 6.828], [5.676, 0.878, 5.03], [4.877, 3.682, 11.086], [7.445, 2.252, 6.536], [4.709, 9.236, 12.453], [2.158, 2.069, 6.307], [4.378, 9.568, 10.919], [2.629, 6.923, 5.925], [1.437, 4.907, 9.254], [1.363, 6.406, 8.253], [4.331, 5.962, 12.318], [7.486, 5.762, 8.487], [6.693, 7.176, 8.374], [5.198, 10.013, 5.85], [8.588, 0.288, 9.667], [8.448, 8.192, 6.286], [7.662, 5.087, 9.915], [6.492, 7.115, 13.627], [10.499, 6.681, 5.885], [5.989, 3.708, 5.163], [2.785, 9.679, 10.545], [0.584, 5.653, 12.866], [3.377, 1.341, 7.103], [6.684, 6.3, 16.463], [1.363, 6.176, 6.625], [1.28, 1.768, 12.682], [5.959, 2.256, 5.913], [4.553, 0.73, 10.614], [1.162, 3.162, 6.989], [6.44, 9.789, 6.871], [9.155, 6.948, 13.777], [10.287, 6.976, 12.514], [9.922, -0.002, 10.495], [8.837, 1.728, 7.133], [5.156, 6.067, 5.793], [8.263, 9.516, 8.689], [6.666, 4.734, 7.533], [5.213, 7.354, 8.991], [2.355, 2.871, 15.322], [4.788, 8.552, 5.246], [10.267, 2.409, 12.474], [4.869, 6.014, 9.775], [4.737, 2.256, 7.013], [7.505, 0.706, 10.838], [1.644, 3.34, 8.544], [6.424, 5.077, 5.939], [9.011, 3.158, 13.286], [0.817, 0.338, 13.26], [5.638, 9.83, 14.976], [2.607, 5.049, 10.369], [8.926, 6.031, 7.803], [8.643, 1.626, 8.741], [3.774, 10.405, 6.519], [4.576, 10.168, 13.782], [7.87, 7.941, 13.869], [4.245, 7.67, 7.75], [7.83, 5.786, 5.438], [5.231, 8.626, 9.983], [1.404, 4.589, 6.302], [1.226, 2.085, 16.178], [5.169, 6.133, 13.678], [8.938, 6.659, 6.293], [8.978, 0.225, 6.521], [2.207, 2.58, 13.721], [2.813, 1.052, 8.6], [3.864, 2.385, 15.849], [2.879, 0.788, 10.179], [2.046, 1.687, 11.227], [4.16, 5.092, 10.907], [2.082, 4.488, 15.518], [8.029, 9.513, 7.079], [7.842, 9.095, 20.309], [9.3, 1.174, 23.577], [4.052, 9.007, 22.476], [0.553, 7.568, 24.001], [5.801, 1.172, 23.578], [1.379, 9.066, 14.337], [9.3, 6.423, 23.576], [4.042, 6.212, 19.743], [2.302, 7.891, 22.184], [7.55, 9.01, 22.48], [2.301, 6.42, 23.573], [4.01, 3.766, 20.351], [0.548, 5.128, 23.943], [0.551, 3.757, 22.475], [0.397, 2.426, 17.956], [7.546, 5.13, 23.95], [2.18, -0.067, 19.988], [3.342, 0.835, 18.64], [7.552, 2.322, 24.004], [9.071, 6.708, 19.242], [5.801, 2.643, 22.188], [3.779, 9.122, 20.288], [7.552, 7.571, 24.004], [4.05, 7.568, 24.002], [7.55, 3.76, 22.478], [2.326, 3.33, 18.34], [9.288, 4.932, 19.847], [4.785, 7.926, 19.121], [9.783, 6.676, 16.505], [2.301, 2.64, 22.183], [4.049, 2.319, 24.002], [5.799, 8.068, 16.094], [7.546, -0.119, 23.952], [9.289, -0.079, 21.993], [0.572, 9.284, 20.262], [6.473, 6.763, 19.556], [0.553, 2.319, 24.001], [2.296, -0.084, 21.991], [2.394, 4.879, 19.674], [-0.054, 9.459, 15.629], [1.935, 6.02, 18.121], [4.205, 2.42, 17.905], [6.418, 8.612, 17.965], [0.546, 8.372, 12.674], [0.627, 1.242, 19.57], [0.552, 9.007, 22.476], [9.3, 7.895, 22.188], [5.796, -0.08, 21.992], [0.548, -0.122, 23.945], [4.051, 3.758, 22.475], [2.298, 5.166, 21.991], [7.013, 3.382, 16.192], [6.006, 1.27, 17.279], [5.801, 6.42, 23.577], [5.795, 5.169, 21.99], [5.682, 4.907, 19.947], [8.99, 9.0, 18.042], [0.589, 4.171, 20.302], [4.051, -0.123, 23.948], [9.394, 6.842, 11.169], [5.802, 7.893, 22.189], [7.872, 1.345, 19.863], [9.289, 5.17, 21.991], [7.577, 2.279, 18.192], [9.314, 0.013, 19.641], [9.301, 2.644, 22.188], [2.301, 1.171, 23.575], [2.927, 6.199, 16.438], [4.051, 5.126, 23.946], [7.564, 4.144, 20.355], [9.299, 1.136, 17.752], [4.07, 7.809, 17.272], [5.615, 4.681, 14.294], [6.068, 2.064, 11.658], [3.129, 9.974, 14.418], [4.452, 4.784, 16.95], [0.007, 4.622, 9.958], [9.126, 5.143, 10.847], [8.444, 4.184, 12.147], [9.427, 8.328, 16.459], [6.115, 1.684, 15.2], [7.816, 7.912, 19.022], [5.992, 4.775, 16.063], [7.858, 8.446, 15.469], [7.989, 9.184, 12.936], [0.123, 5.491, 14.961], [9.489, 3.762, 14.655], [1.709, 7.255, 15.209], [9.315, 3.693, 18.215], [5.032, 1.184, 13.359], [9.225, 0.224, 12.403], [5.868, 3.39, 18.651], [7.813, 2.003, 13.409], [4.403, 6.898, 14.908]]}, "run_times": ["melt and quench of 2 cells with the learned potential PET-MAD, 64 runs (166 atoms): 2,081 to 5,269 s each on 4 vCPUs (AMD EPYC, Intel Xeon).", "r²SCAN relaxation, 128 runs (166 atoms): 111 to 739 s each on 16 vCPUs (AMD EPYC, Intel Xeon).", "HSE06 single point, 4 runs (166 atoms): 415 to 2,049 s each on 16 vCPUs (AMD EPYC, Intel Xeon)."]}